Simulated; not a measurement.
{"formula": "BaAu3Ga", "space_group": "P4/nmm", "property": "orbital make-up of the electronic states", "method": {"name": "r²SCAN, with Löwdin's projections of the states", "program": "our DFT code", "known_error": "In our tests on 61 crystals, our DFT code and VASP agreed within 0.05 eV on a centre and 1 point on a share nine times in ten, but another choice of orbitals often changes a share by 10 to 60% of itself, and typically moves a centre by 0.1 eV, or by 0.3 for an early metal's d and 0.7 for a metal's p."}, "notes": ["Our DFT code projects the states on free atoms' orbitals, made orthogonal by Löwdin's method, and our own script averages over energy, so counts and shares are approximate.", "A shell's centre is the mean energy of the middle 80% of its filled states, over all its element's atoms, and its marks are the means around their 10% and 90% points. Its count includes its share of the bonds, so a formally empty shell has one too.", "Energies are from the Fermi level, and states are counted down to −12 eV, or −17 for Ba 5p, Ga 4s and Ga 4p. A shell may have gaps between its marks, so its centre is a mean and needn't be a level. Weight in a distant band can pull a mark far out, and the centre too.", "Densities of states are of both spins, and are converged to about 5%, except beside narrow peaks and in dips. Those at the Fermi level are averaged over about 0.1 eV, so beside a steep edge they take in its tail.", "The rest of the states lies in shells that aren't named, such as most elements' outer s, or in no orbital, as between the atoms. Most metals' empty p shells aren't projected on, so their neighbours' counts and shares take in part of that weight.", "The empty d shell of Ba is projected on for the shares, and not for the counts.", "The d shell of Ba is wide enough to take in part of the neighbours' states, so its weight at the Fermi level can be too high.", "These states are calculated without spin–orbit coupling, which would split Au 5d and Ba 5p."], "values": {"filled_shells": {"Ba 5p": {"electrons_per_atom": 6.0, "centre_eV": -13.8, "lower_mark_eV": -13.9, "upper_mark_eV": -13.4}, "Au 5d": {"electrons_per_atom": 9.7, "centre_eV": -4.51, "lower_mark_eV": -5.8, "upper_mark_eV": -3.2}, "Ga 4s": {"electrons_per_atom": 1.4, "centre_eV": -6.78, "lower_mark_eV": -9.0, "upper_mark_eV": -1.7}, "Ga 4p": {"electrons_per_atom": 2.8, "centre_eV": -3.09, "lower_mark_eV": -6.5, "upper_mark_eV": -0.4}}, "states_at_the_fermi_level_per_eV_per_atom": 0.23, "mean_states_per_eV_per_atom_in_ranges_from_the_fermi_level": {"−1.5 to 0 eV": 0.29, "−0.3 to 0 eV": 0.34, "0 to 0.3 eV": 0.2, "0 to 1.5 eV": 0.41}, "shares_at_the_fermi_level_percent": {"Ga 4p": 38, "Ba 5d": 23, "Au 5d": 12, "Ga 4s": 4, "the rest": 22}, "states_at_the_fermi_level_per_eV_per_atom_of_its_element": {"Ba 5d": 0.27, "Au 5d": 0.048, "Ga 4s": 0.045, "Ga 4p": 0.43}}, "structure": {"origin_choice": 2, "cell": {"a": 6.741, "c": 5.218}, "sites": [["Ba", "2a", 0.75, 0.25, 0], ["Au", "2c", 0.25, 0.25, 0.185], ["Au", "4e", 0, 0, 0.5], ["Ga", "2c", 0.25, 0.25, 0.7071]], "relaxed_in": "r²SCAN", "starting_structure": "a calculated one, made by putting other elements into a structure from the Materials Project or the Crystallography Open Database and relaxing it with the learned potential PET-OMat"}, "ground_state": {"method": "r²SCAN", "program": "our DFT code", "energy_above_hull_meV_per_atom": 0, "magnetic_order": "none"}, "notes_on_the_results": {"notes": ["Within 1.5 eV of the Fermi level the density of states, per eV and atom and averaged over about 0.1 eV, is highest (0.51) at +0.85 eV. Within 1.5 eV of the Fermi level it is lowest (0.18) at +0.10 eV."]}, "run_times": {"this_property": ["Our DFT code, r²SCAN single point with density of states, 2 runs (10 atoms, 252 k-points, 1,300-point k-mesh for the density of states): 15 s each on 16 vCPUs (AMD EPYC).", "Of these, the runs added for the analysis of the shells (methods run: r²SCAN) used 4.0 vCPU-minutes.", "Of these, the runs added for the analysis of the Fermi level (methods run: r²SCAN) used 4.0 vCPU-minutes.", "A calculation may also rest on runs that weren't added for it."]}}